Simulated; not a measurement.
{"formula": "Lu3Cu4Si4", "space_group": "Immm", "property": "relaxed structure and formation energy", "method": {"name": "r²SCAN", "program": "dft", "known_error": "On alloys and other crystals with few anions or none in our tests, it missed measured formation enthalpies by 0.05 eV per atom and volumes by 1.5% on average. Its competing phases and elements may have used one too. Put on one zero, their energies agreed within 0.13 meV per atom in nine of ten, but about one magnetic run in fifty ended in another state."}, "notes": ["A learned potential took the relaxation's first steps, and DFT finished it. No distortion of lower symmetry was looked for, except any that an order of spins or orbitals brings, so the crystal may be unstable against one.", "The hull is built from a list of measured and predicted phases of these elements, in the same method. Most of those were relaxed by a learned potential and then loosely by DFT, which in a few left the potential's cell as it was.", "In our tests the cohesive energies of 22 transition metals missed by 0.4 eV per atom on average, and a compound carries its elements' errors in proportion.", "The states at the Fermi level are averaged over about 0.1 eV.", "A label such as Lu1 counts that element's sites, in the structure's order.", "The formation energy is relative to hcp Lu (ferromagnetic in r²SCAN, unlike the real metal; the moments lower it by about 25 meV per atom), fcc Cu and diamond Si.", "Our list of phases has no other structure of this formula, so none was compared."], "values": {"formation_energy_eV_per_atom": -0.658, "energy_above_hull_meV_per_atom": 0, "cohesive_energy_eV_per_atom": 4.95, "band_gap_eV": 0.0, "states_at_fermi_level_per_eV_per_atom": 0.2, "unenhanced_sommerfeld_coefficient_mJ_per_K2_per_mol_of_atoms": 0.46, "density_g_per_cm3": 8.51, "volume_Å3_per_atom": 15.82, "magnetic_order": "none", "dimensions_of_bonding": 3, "is_polar": false, "nearest_neighbours_Å": {"Cu–Si": 2.41, "Si–Si": 2.41, "Lu–Si": 2.86, "Lu–Cu": 2.89}, "neighbours": {"Lu1": "6 Si (4 at 2.86 and 2 at 2.89 Å) and 8 Cu at 3.28 Å", "Lu2": "6 Cu (4 at 2.89 and 2 at 2.96 Å), 6 Si (2 at 2.89 and 4 at 2.91 Å) and 1 Lu at 3.43 Å [2 more Si at 3.43 Å]", "Cu": "4 Si (1 at 2.41, 2 at 2.45 and 1 at 2.50 Å), 1 Cu at 2.48 Å and 5 Lu (2 at 2.89, 1 at 2.96 and 2 at 3.28 Å) [2 more Cu at 3.03 Å]", "Si1": "1 Si at 2.41 Å, 2 Cu at 2.41 Å and 6 Lu (2 at 2.86 and 4 at 2.91 Å)", "Si2": "6 Cu (4 at 2.45 and 2 at 2.50 Å) and 3 Lu at 2.89 Å [2 more Lu at 3.43 Å]"}, "lowest_mixture_of_other_formulas": [{"formula": "LuCuSi", "space_group": "P6_3/mmc", "share_of_atoms": 0.545, "formation_energy_eV_per_atom": -0.686, "structure_is_from": "the Materials Project"}, {"formula": "LuCu2Si2", "space_group": "I4/mmm", "share_of_atoms": 0.455, "formation_energy_eV_per_atom": -0.573, "structure_is_from": "the Materials Project"}], "energy_above_that_mixture_meV_per_atom": -23}, "structure": {"cell": {"a": 4.036, "b": 6.45, "c": 13.369}, "sites": [["Lu", "2a", 0, 0, 0], ["Lu", "4j", 0.5, 0, 0.3716], ["Cu", "8l", 0, 0.3081, 0.3297], ["Si", "4h", 0, 0.1866, 0.5], ["Si", "4i", 0, 0, 0.2165]], "relaxed_in": "r²SCAN", "before_relaxation": {"source": "a calculated one from the Materials Project", "space_group": "Immm", "cell": {"a": 4.072, "b": 6.465, "c": 13.45}, "sites": [["Lu", "2a", 0, 0, 0], ["Lu", "4j", 0.5, 0, 0.3724], ["Cu", "8l", 0, 0.3086, 0.3302], ["Si", "4h", 0, 0.1864, 0.5], ["Si", "4i", 0, 0, 0.2171]]}}, "notes_on_the_results": {"notes": ["The relaxed crystal is itself among the listed phases, one from the Materials Project, and the Materials Project or the COD lists a sample in its space group.", "No lower state came from starting with parallel spins."]}, "run_times": {"relaxation_and_ground_state": ["r²SCAN single point, 5 runs (11 atoms): from 8 s (192 k-points, light settings) to 22 s (192 k-points, spin-polarised, light settings) on 4 vCPUs, summing to 70 s.", "r²SCAN relaxation (11 atoms, 240 k-points, 5 steps): 32 s on 4 vCPUs (Intel Xeon 6975P-C).", "r²SCAN single point with band energies (11 atoms, 240 k-points, bands at 210 k-points): 47 s on 4 vCPUs (Intel Xeon 6975P-C).", "Together these used 9.9 vCPU-minutes."]}}